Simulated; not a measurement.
{"formula": "CoC10N2H8S2", "space_group": "C2/c", "property": "a calculation that gave no result", "of": {"calculation": "the phonons' Boltzmann equation", "settings": {"functional": "r2SCAN", "temperature": 300, "grain": 100}}, "method": {"name": "the phonons' Boltzmann equation, for the crystal as relaxed in r²SCAN+rVV10", "program": "dft"}, "notes": ["The remaining notes are on the crystal's structure and ground state.", "Without a U, the gap in r²SCAN+rVV10 of a compound with moments on an open d shell can be several times too narrow.", "r²SCAN+rVV10 can choose the wrong magnetic order, or give one to a crystal that really has none."], "caution": "The crystal's structure or ground state is in some doubt; see the notes after the results.", "structure": {"cell": {"a": 10.443, "b": 10.743, "c": 9.808, "beta": 99.33}, "sites": [["N", "8f", 0.1449, -0.0103, 0.3195], ["H", "8f", 0.0927, 0.4703, 0.4362], ["H", "8f", 0.078, 0.1116, 0.1603], ["H", "8f", 0.2472, 0.2365, 0.7812], ["H", "8f", 0.228, 0.1149, 0.9884], ["Co", "4e", 0, 0.872, 0.25], ["C", "8f", 0.1499, 0.3406, 0.6048], ["C", "8f", 0.1629, 0.4484, 0.527], ["C", "8f", 0.1539, 0.0954, 0.2479], ["C", "8f", 0.2476, 0.3196, 0.7188], ["C", "8f", 0.2361, -0.0295, 0.4314], ["S", "8f", -0.0193, 0.2408, 0.9388]], "relaxed_in": "r²SCAN+rVV10", "starting_structure": "a measured one from the Crystallography Open Database"}, "ground_state": {"method": "r²SCAN+rVV10", "program": "dft", "energy_above_hull_meV_per_atom": 228, "magnetic_order": "antiferromagnetic"}, "notes_on_the_results": {"notes": ["The script that sets up and analyses its runs stopped with an error, which tells nothing about the crystal or the program.", "The remaining notes are on the crystal's structure and ground state.", "The crystal's relaxation moved far from the starting structure.", "Its volume ends 10% smaller and its cell's c ends 15% shorter than in the measured structure from which it began. The calculation leaves out thermal and zero-point expansion."]}, "run_times": {"this_calculation": ["PBEsol+U single point, 2 runs (92 atoms, 12 k-points, spin-polarised): 21 to 22 s each on 16 vCPUs (Intel Xeon).", "Drawing of randomly displaced supercells: 15 s on 4 vCPUs (Intel Xeon).", "r²SCAN+rVV10 single point, 40 runs (spin-polarised): from 96 s (276 atoms, 4 k-points) to 5.7 min (460 atoms, 4 k-points) on 16 vCPUs (Intel Xeon), summing to 2.1 h.", "PBEsol+U search for the lowest filling of the orbitals (92 atoms, 4 k-points, spin-polarised, light settings): 57 s on 16 vCPUs (Intel Xeon).", "PBEsol+U relaxation, 3 runs (92 atoms, spin-polarised): from 30 s (8 k-points, 2 steps) to 2.6 min (12 k-points, 19 steps) on 16 vCPUs (Intel Xeon), summing to 3.9 min.", "PBEsol+U single point with band energies, 3 runs (92 atoms, 36 k-points, spin-polarised): from 46 s (bands at 10 k-points) to 95 s (bands at 38 k-points) on 16 vCPUs (Intel Xeon), summing to 3.4 min.", "PBEsol+U DFPT permittivity and Born charges with their ground state (92 atoms, 18 k-points, further k-points of its own for the field's response, spin-polarised): 3.8 min on 16 vCPUs (Intel Xeon).", "Together these used 37 vCPU-hours."]}}